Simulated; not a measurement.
{"formula": "NbPdAu", "space_group": "Pnma", "property": "plasma frequency and Fermi velocity", "method": {"name": "r²SCAN", "program": "The DFT code and BoltzTraP2 26.3.1", "known_error": "In our tests on 28 metals, its plasma frequencies missed the measured ones by 13% in the median and were mostly too high, most of all in the magnets Fe and FeSn, at 1.7 and 2.6 times the measured."}, "notes": ["BoltzTraP2 interpolated the bands from 3372 irreducible k-points. The sums over the Fermi surface are at 300 K, without spin–orbit coupling. The plasma frequency is Drude's, unscreened. All electrons are taken to have one mean free path λ, which isn't calculated. Correlations that make electrons heavier are left out."], "values": {"plasma_frequency_eV": 4.89, "rms_fermi_velocity_1e5_m_per_s": 5.46, "resistivity_times_mean_free_path_1e-16_ohm_m2": 12.0, "lowest_plasma_frequency_eV": 3.16, "highest_plasma_frequency_eV": 6.33, "resistivity_times_mean_free_path_along_best_axis_1e-16_ohm_m2": 7.87, "resistivity_times_mean_free_path_along_worst_axis_1e-16_ohm_m2": 24.5}, "structure": {"cell": {"a": 5.706, "b": 4.048, "c": 8.484}, "sites": [["Nb", "4c", 0.1221, 0.25, 0.2459], ["Pd", "4c", 0.1248, 0.25, 0.9149], ["Au", "4c", 0.1282, 0.25, 0.5835]], "relaxed_in": "r²SCAN", "starting_structure": "a calculated one from the Alexandria database"}, "ground_state": {"method": "r²SCAN", "program": "dft", "energy_above_hull_meV_per_atom": 0, "magnetic_order": "none"}, "notes_on_the_results": {"notes": ["The plasma frequency is 6.33 eV along a, 4.65 along b and 3.16 along c, with a root mean square of 4.89. On their own k-mesh, these sums have 0.50 states per eV and atom at the Fermi level.", "The resistivity times λ is 7.87 × 10⁻¹⁶ Ω m² along a, 12.3 along b and 24.5 along c, with a harmonic mean of 12.0."]}, "run_times": {"this_property": ["r²SCAN single point with band energies, 13 runs (12 atoms, 210 k-points): from 11 s (bands at 462 k-points) to 61 s (bands at 843 k-points) on 16 vCPUs, summing to 6.7 min.", "BoltzTraP2, band interpolation and Boltzmann transport, 4 runs (12 atoms, 9 bands): from 4 s (84 irreducible k-points) to 10 s (1,224 irreducible k-points) on 4 vCPUs (AMD EPYC), summing to 24 s.", "BoltzTraP2, band interpolation and Boltzmann transport (12 atoms, 9 bands, 3,372 irreducible k-points): 36 s on 32 vCPUs (Intel Xeon).", "Together these used 2.1 vCPU-hours."]}}